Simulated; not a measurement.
{"formula": "Sc4CoPt3", "space_group": "Pmmm", "property": "orbital make-up of the electronic states", "method": {"name": "r²SCAN, with Löwdin's projections of the states", "program": "our DFT code", "known_error": "In our tests on 61 crystals, our DFT code and VASP agreed within 0.05 eV on a centre and 1 point on a share nine times in ten, but another choice of orbitals often changes a share by 10 to 60% of itself, and typically moves a centre by 0.1 eV, or by 0.3 for an early metal's d and 0.7 for a metal's p."}, "notes": ["Our DFT code projects the states on free atoms' orbitals, made orthogonal by Löwdin's method, and our own script averages over energy, so counts and shares are approximate.", "A shell's centre is the mean energy of the middle 80% of its filled states, over all its element's atoms, and its marks are the means around their 10% and 90% points. Its count includes its share of the bonds, so a formally empty shell has one too.", "Energies are from the Fermi level, and states are counted down to −12 eV, or −17 for Sc 3d. A shell may have gaps between its marks, so its centre is a mean and needn't be a level. Weight in a distant band can pull a mark far out, and the centre too.", "Densities of states are of both spins, and are converged to about 5%, except beside narrow peaks and in dips. Those at the Fermi level are averaged over about 0.1 eV, so beside a steep edge they take in its tail.", "The rest of the states lies in shells that aren't named, such as most elements' outer s, or in no orbital, as between the atoms. Most metals' empty p shells aren't projected on, so their neighbours' counts and shares take in part of that weight.", "The d shell of Sc is wide enough to take in part of the neighbours' states, so its weight in the filled states and at the Fermi level can be too high.", "These states are calculated without spin–orbit coupling, which would split Pt 5d.", "The remaining notes are on the crystal's structure and ground state.", "r²SCAN puts the magnetic metals Cr, Fe and Co too low in energy beside many of their compounds, so one that has been made can seem unstable, most of all where that element is among its competing phases.", "r²SCAN can give a metal moments that are too large, or that the real one lacks, and can choose the wrong order."], "structure": {"cell": {"a": 3.316, "b": 4.565, "c": 9.122}, "sites": [["Sc", "1a", 0, 0, 0], ["Sc", "1c", 0, 0, 0.5], ["Sc", "2r", 0, 0.5, 0.2436], ["Co", "1f", 0.5, 0.5, 0], ["Pt", "1h", 0.5, 0.5, 0.5], ["Pt", "2s", 0.5, 0, 0.2494]], "relaxed_in": "r²SCAN", "starting_structure": "a calculated one from the Alexandria database"}, "values": {"filled_shells": {"Sc 3d": {"electrons_per_atom": 1.9, "centre_eV": -2.73, "lower_mark_eV": -5.1, "upper_mark_eV": -0.5}, "Co 3d": {"electrons_per_atom": 7.8, "centre_eV": -2.13, "lower_mark_eV": -3.5, "upper_mark_eV": -1.1}, "Pt 5d": {"electrons_per_atom": 9.0, "centre_eV": -3.95, "lower_mark_eV": -5.0, "upper_mark_eV": -2.5}}, "states_at_the_fermi_level_per_eV_per_atom": 0.31, "mean_states_per_eV_per_atom_in_ranges_from_the_fermi_level": {"−1.5 to 0 eV": 0.58, "−0.3 to 0 eV": 0.32, "0 to 0.3 eV": 0.44, "0 to 1.5 eV": 0.88}, "shares_at_the_fermi_level_percent": {"Sc 3d": 46, "Pt 5d": 16, "Co 3d": 4, "the rest": 34}, "states_at_the_fermi_level_per_eV_per_atom_of_its_element": {"Sc 3d": 0.28, "Co 3d": 0.092, "Pt 5d": 0.14}}, "ground_state": {"method": "r²SCAN", "program": "our DFT code", "energy_above_hull_meV_per_atom": 8, "magnetic_order": "antiferromagnetic"}, "notes_on_the_results": {"notes": ["Within 1.5 eV of the Fermi level the density of states, per eV and atom and averaged over about 0.1 eV, is highest (1.47) at the upper end of that range. Within 1.5 eV of the Fermi level it is lowest (0.30) at −0.05 eV."]}, "run_times": {"this_property": ["Our DFT code, r²SCAN single point with density of states (16 atoms, 264 k-points, 1,200-point k-mesh for the density of states, spin-polarised): 2.5 min on 16 vCPUs (AMD EPYC)."]}}